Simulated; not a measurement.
{"formula": "CaIr4P3", "space_group": "P4/mmm", "property": "relaxed structure and formation energy", "method": {"name": "r²SCAN", "program": "our DFT code", "known_error": "On compounds other than oxides and halides in our tests, it missed measured formation enthalpies by 0.06 eV per atom and volumes by 1.6% on average. Its competing phases and elements may have used any of our builds. Put on one zero, their energies agreed within 0.13 meV per atom in nine of ten, but about one magnetic run in fifty ended in another state."}, "notes": ["A learned potential took the relaxation's first steps, and DFT finished it. No distortion of lower symmetry was looked for, except any that an order of spins or orbitals brings, so the crystal may be unstable against one.", "The values with spin–orbit coupling rest on a further run, with no atom moved. All the others leave it out. In our tests on six compounds, our DFT code and VASP differed by 0.01 eV per atom on average in the coupling's effect on the formation energy.", "The hull is built from a list of measured and predicted phases of these elements, in the same method. Most of those were relaxed by a learned potential and then loosely by DFT, which in a few left the potential's cell as it was.", "In our tests the cohesive energies of 22 transition metals missed by 0.4 eV per atom on average, and a compound carries its elements' errors in proportion.", "The states at the Fermi level are averaged over about 0.1 eV.", "A label such as P1 counts that element's sites, in the structure's order.", "The formation energy is relative to fcc Ca, fcc Ir and black P (measured enthalpies usually start from red P or else from white P, which lies higher).", "Our list of phases has no other structure of this formula, so none was compared."], "values": {"formation_energy_eV_per_atom": -0.752, "energy_above_hull_meV_per_atom": 68, "cohesive_energy_eV_per_atom": 5.84, "band_gap_eV": 0.0, "states_at_fermi_level_per_eV_per_atom": 0.21, "unenhanced_sommerfeld_coefficient_mJ_per_K2_per_mol_of_atoms": 0.5, "density_g_per_cm3": 12.28, "volume_Å3_per_atom": 15.24, "magnetic_order": "none", "formation_energy_with_spin_orbit_eV_per_atom": -0.725, "band_gap_with_spin_orbit_eV": 0.0, "states_at_fermi_level_with_spin_orbit_per_eV_per_atom": 0.22, "dimensions_of_bonding": 3, "is_polar": false, "nearest_neighbours_Å": {"Ir–P": 2.33, "Ca–P": 3.07}, "neighbours": {"Ca": "8 P at 3.07 Å", "Ir": "4 P (2 at 2.33 and 2 at 2.45 Å) and 5 Ir (4 at 2.82 and 1 at 2.85 Å) [IrP₄ tetrahedron, angles 108 to 118°]", "P1": "8 Ir at 2.45 Å", "P2": "4 Ir at 2.33 Å, 1 P at 2.42 Å and 4 Ca at 3.07 Å"}, "shortest_distances_of_other_pairs_Å": {"Ca–Ir": 3.13, "Ca–Ca": 3.99}, "lowest_mixture_of_other_formulas": [{"formula": "CaIr2P2", "space_group": "P3_221", "share_of_atoms": 0.625, "formation_energy_eV_per_atom": -1.026, "structure_is_from": "the Materials Project"}, {"formula": "Ir2P", "space_group": "Fm-3m", "share_of_atoms": 0.375, "formation_energy_eV_per_atom": -0.475, "structure_is_from": "the Materials Project"}], "energy_above_that_mixture_meV_per_atom": 68}, "structure": {"cell": {"a": 3.986, "c": 7.674}, "sites": [["Ca", "1a", 0, 0, 0], ["Ir", "4i", 0, 0.5, 0.3141], ["P", "1b", 0, 0, 0.5], ["P", "2h", 0.5, 0.5, 0.1574]], "relaxed_in": "r²SCAN", "before_relaxation": {"source": "a calculated one from the Alexandria database", "space_group": "P4/mmm", "cell": {"a": 4.015, "c": 7.715}, "sites": [["Ca", "1a", 0, 0, 0], ["Ir", "4i", 0, 0.5, 0.3139], ["P", "1b", 0, 0, 0.5], ["P", "2h", 0.5, 0.5, 0.155]]}}, "notes_on_the_results": {"notes": ["Through its 8 P, Ca shares faces with 4 Ca, edges with 4 Ca and 8 Ir, and corners with 16 Ir. Through its 4 P, Ir shares edges with 2 Ca and 5 Ir, and corners with 4 Ca and 10 Ir (Ir–P–Ir 109 to 180°).", "No lower state came from starting with parallel spins."]}, "run_times": {"relaxation_and_ground_state": ["The learned potential PET-MAD, first guess at the structure, which DFT may not use (8 atoms): 14 s on 4 vCPUs (AMD EPYC).", "Our DFT code, r²SCAN single point, 5 runs (8 atoms): from 7 s (294 k-points, light settings) to 15 s (810 k-points) on 4 vCPUs (AMD EPYC), summing to 56 s.", "Our DFT code, r²SCAN relaxation (8 atoms, 294 k-points, 5 steps): 13 s on 4 vCPUs (AMD EPYC).", "Our DFT code, r²SCAN single point with band energies (8 atoms, 384 k-points, bands at 186 k-points): 16 s on 4 vCPUs (AMD EPYC).", "Our DFT code, r²SCAN single point with density of states (8 atoms, 144 k-points, 1,152-point k-mesh for the density of states): 14 s on 4 vCPUs (AMD EPYC).", "Our DFT code, r²SCAN+SOC single point with density of states (8 atoms, 144 k-points, 1,152-point k-mesh for the density of states): 17 s on 16 vCPUs (AMD EPYC).", "Together these used 12 vCPU-minutes."]}}